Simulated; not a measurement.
{"step": "SiH2CH3* → SiHCH3* + H*", "face": "NbSi₂(10-12)", "about": "Part of a network of reactions for the thermal atomic layer deposition of NbSi2 on itself. The slab was cut from the crystal at rev-vdW-DF2's lattice (a = 4.810, c = 6.607 Å), and is 7.6 Å thick, with its lowest 52% of atoms held and Si outermost. In rev-vdW-DF2 it had the lowest surface energy, by only 1 to 3%, of 24 endings of 6 low-index faces that aren't polar, each in its smallest cell, at chemical potentials midway between those of the film's equilibria with its two neighbouring solids. In rev-vdW-DF2's tests of this slab with Cl, CO and an adatom, a finer k-mesh than the energies' moved an energy of adsorption by up to 0.006 eV (0.5%), a wider cell (where the site was the same) by 0.01 eV (1.0%), and more held layers by 0.03 eV (2.5%), where the percentages are of those energies' mean size.", "method": "Plane-wave PAW DFT in our DFT code. rev-vdW-DF2 made the structures and vibrations, from starts that learned potentials proposed, and r²SCAN+rVV10, optB88-vdW and RPBE are single points on those structures. optB88-vdW is close kin to rev-vdW-DF2, so their agreement shows little, and RPBE has no dispersion, so it binds large fragments too weakly. A star marks what is adsorbed. Each fragment is alone in its cell on a clean face, where a film that grows is crowded and rough. Energies are electronic, with no zero-point energy unless they say so. The slab is Nb27Si60, with its lowest 45 atoms held, in a cell of 1.53 nm² by 25 Å, with a dipole correction. Its k-mesh is 2×2 shifted for structures and 3×3 shifted for energies, which are extrapolated from a Gaussian smearing of 0.2 eV. Each energy had a search for lower electronic states. rev-vdW-DF2's also tested for a magnet, and the other methods have spin only where it found one. Wavenumbers are with the slab held still, so by the reduced mass the stretch of a bond to one of its atoms is too low, by up to about half where that atom is much the lighter. Reactants and products are each at their lowest found, and apart, from runs that aren't among those timed here. Atoms count as bonded within 1.22 times the sum of their covalent radii plus 0.1 Å, and hollows of different stacking aren't told apart.", "search": "The learned potential PET-MAD began 18 scans and 40 guesses with the bonds half made, and refined the lowest, which it also tried at 24 other places. Another learned potential climbed from 32 copies of the lowest tops. DFT tried 4 of the lowest paths, and a lower one may exist. Moves between sites and conformers are taken to be faster than the step. One calculator jumped between all these structures, which is the likely cause of any warning on its trajectory's energy.", "known_errors": ["Against 15 barriers of small molecules on Ru, Rh, Ir and NiAl, derived from measurements (three are those of functionals that match molecular beams, one of them RPBE), the mean absolute error was 0.41 eV (46% of the mean size) in rev-vdW-DF2, 0.50 (55%) in r²SCAN+rVV10, 0.35 (39%) in optB88-vdW and 0.16 (18%) in RPBE. On average rev-vdW-DF2 put the 7 from the gas 0.56 eV (77%) too low, the 5 splittings on the surface 0.29 eV (31%) too low and the 3 recombinations 0.28 eV (22%) too high. In rev-vdW-DF2, 29 differences between them of over 0.2 eV (0.87 on average) were 58% off, and 86% had the right sign. So rev-vdW-DF2 missed our pass mark (0.2 eV and 25%, with differences under 50% off and 85% right in sign). RPBE met it. Trends between faces are barely tested. No measured case had a halogen, a precursor or a large ligand, or was on Mo or a silicide.", "A random 162 steps were searched again on PET-MAD alone, about three times as hard and from another seed. In rev-vdW-DF2 its top was over 0.1 eV lower (about 14% of a typical barrier) in 24, and that much higher in 11. Only 10 of the lower ones were converged saddles that lead to the products, and those were at most 0.5 eV lower.", "As a test of the program alone, VASP made r²SCAN+rVV10 single points on the same structures for 1099 steps of smaller fragments without spin. Its barriers differed from our DFT code's by a mean 0.004 eV (0.6% of their mean size), and by at most 0.03."], "outcome": "The top is a saddle that was converged on DFT's forces, with a negative curvature along its mode. DFT relaxations from its two sides gave the structures before and after it. Those could stop at 0.05 eV/Å, so either may be a shelf and no true minimum.", "top_above_the_reactants_eV": {"rev-vdW-DF2": 0.06, "r²SCAN+rVV10": 0.05, "optB88-vdW": 0.08, "RPBE": 0.06, "range": "0.03 eV, of values near zero (0.03 eV without RPBE)"}, "reaction_energy_eV": {"rev-vdW-DF2": -0.34, "r²SCAN+rVV10": -0.39, "optB88-vdW": -0.35, "RPBE": -0.33, "range": "0.06 eV, 17% of their mean size (0.05 eV without RPBE)", "signs": "agree"}, "rates": {"about": "By transition-state theory, at kT/h over the highest in free energy of the top and the two sides, with no tunnelling, diffusion or count of equivalent paths. Where two fragments meet, a constant is per site, and is to be multiplied by both coverages. The adsorbate's atoms vibrate harmonically on a rigid slab, with imaginary modes and those under 50 cm⁻¹ raised to that, which understates the entropy of what is loosely bound.", "°C": [200, 300, 400], "forward": {"rev-vdW-DF2_zero_point_change_to_the_top_eV": -0.06, "rev-vdW-DF2_prefactor_over_the_top_at_300_°C_per_s": "8.9e+12", "log10_rate_constant_per_s": {"rev-vdW-DF2": [13.0, 13.0, 13.0], "r²SCAN+rVV10": [13.0, 13.1, 13.1], "optB88-vdW": [12.7, 12.8, 12.9], "RPBE": [13.0, 13.0, 13.0], "range": [0.3, 0.3, 0.2], "range_without_RPBE": [0.3, 0.3, 0.2]}}, "backward": {"rev-vdW-DF2_zero_point_change_to_the_top_eV": -0.04, "rev-vdW-DF2_prefactor_over_the_top_at_300_°C_per_s": "5.6e+12", "log10_rate_constant_per_s": {"rev-vdW-DF2": [8.9, 9.6, 10.1], "r²SCAN+rVV10": [8.4, 9.2, 9.8], "optB88-vdW": [8.6, 9.4, 9.9], "RPBE": [9.0, 9.7, 10.2], "range": [0.6, 0.5, 0.4], "range_without_RPBE": [0.5, 0.4, 0.3]}}}, "in_rev-vdW-DF2": {"apart": {"SiH2CH3*": "Si to 2 Nb and 2 Si; H to 1 Nb (×2)", "SiHCH3*": "Si to 2 Nb and 2 Si; H to 1 Nb", "H*": "H to 1 Nb and 1 Si"}, "along_the_path": {"before": {"eV_against_the_top_on_the_structures_mesh": -0.06, "parting_Si5–H7_Å": 1.72, "bonded": "Si to 2 Nb and 2 Si; H to 1 Nb (×2)"}, "top": {"eV_against_the_top_on_the_structures_mesh": 0.0, "parting_Si5–H7_Å": 2.02, "bonded": "Si to 2 Nb and 2 Si; H to 1 Nb (×2)"}, "after": {"eV_against_the_top_on_the_structures_mesh": -0.22, "parting_Si5–H7_Å": 2.55, "bonded": "Si to 2 Nb and 2 Si; H to 1 Nb and 1 Si (×2)"}}, "at_the_top": {"bonds_to_the_slab_Å": {"Si5–Si(s)": [2.45, 2.56], "Si5–Nb(s)": [2.61, 2.7], "H6–Nb(s)": [1.91], "H7–Nb(s)": [1.89]}, "own_bonds_Å": {"C1–H2": 1.1, "C1–H3": 1.1, "C1–H4": 1.1, "C1–Si5": 1.89, "Si5–H6": 1.76}, "bader_charge_e": -0.52, "bader_charges_e": {"C1": -0.7, "H2": 0.03, "H3": 0.03, "H4": 0.03, "Si5": 1.02, "H6": -0.51, "H7": -0.42}, "work_function_eV": {"clean": 4.98, "with_it": 4.71}, "d_band_centre_of_the_bonded_atoms_when_clean_eV": 0.6, "largest_move_of_a_slab_atom_Å": 0.13, "wavenumbers_cm-1": "406i 95 124 140 210 231 263 500 685 751 765 805 964 1224 1394 1395 1401 1429 2941 3023 3032", "structure_Å": "C1 0.00 0.00 2.39; H2 -0.65 -0.81 2.74; H3 0.96 -0.07 2.92; H4 -0.47 0.96 2.64; Si5 0.29 -0.14 0.53; H6 0.89 -1.78 0.65; H7 -1.37 -1.27 0.31; Nb(s) -1.50 -0.58 -1.44; Nb(s) 1.50 -1.73 -1.15; Si(s) -0.62 1.95 -0.64; Si(s) 2.35 0.81 -0.38"}}, "notes": ["Past the top further bonds part, to give SiCH3* + 2 H*, so the path doesn't end at the equation's products, and any backward rate follows only from detailed balance."], "run_times": ["a search for a fragment's poses with the learned potential PET-MAD (94 atoms): 184 s on 16 vCPUs (AMD EPYC).", "a search for a step's saddles with the learned potential PET-MAD (94 atoms): 1,764 s on 16 vCPUs (Intel Xeon).", "rev-vdW-DF2 search for a saddle and its ends in our DFT code, with the learned potential PET-MAD choosing the steps, 2 runs (94 atoms): 530 to 712 s each on 16 vCPUs (AMD EPYC, Intel Xeon).", "rev-vdW-DF2 relaxation of a slab in our DFT code (87 atoms): 33 s on 16 vCPUs (AMD EPYC).", "rev-vdW-DF2 single point on a slab in our DFT code, with a search for lower electronic states, 3 runs (87 to 94 atoms): 16 to 217 s each on 16 vCPUs (AMD EPYC).", "r²SCAN+rVV10 single point on a slab in our DFT code, with a search for lower electronic states, 2 runs (87 to 94 atoms): 89 to 198 s each on 16 vCPUs (AMD EPYC).", "optB88-vdW single point on a slab in our DFT code, with a search for lower electronic states, 2 runs (87 to 94 atoms): 48 to 52 s each on 16 vCPUs (AMD EPYC).", "RPBE single point on a slab in our DFT code, with a search for lower electronic states, 2 runs (87 to 94 atoms): 24 to 60 s each on 16 vCPUs (AMD EPYC, Intel Xeon).", "searches for saddles and their ends with a learned potential, and not DFT (94 atoms): 6 s on one shared H100.", "rev-vdW-DF2 force constants of an adsorbate by finite differences in our DFT code, 2 runs (94 atoms): 267 to 391 s each on 16 vCPUs (AMD EPYC)."]}